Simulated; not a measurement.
{"formula": "CuGaOS", "space_group": "P2_1/c", "property": "Seebeck coefficient against doping and temperature", "of": {"carriers": "electrons"}, "method": {"name": "Boltzmann equation at a constant relaxation time, on r²SCAN's bands with spin–orbit coupling", "program": "The DFT code and BoltzTraP2 26.3.1", "known_error": "In our tests on 18 doped crystals with gaps under 1 eV in r²SCAN, it missed 76 measured coefficients by 24 μV/K in the median, and nine in ten by under 100. Our checks add no k-points between the lines that a note describes, so a value can occasionally be off by several times what they show, above all where many bands cross near an edge, as in a supercell."}, "notes": ["The undoped values hang on the gap, and the coefficient above all on the assumption that electrons and holes have the same relaxation time. At 300 K they hold only for a perfect crystal, since a real one's defects can outnumber so few carriers.", "Each mass is that of one parabolic band with as many electrons and the same conductivity or Seebeck coefficient. Those are of the electrons alone, and count the undoped crystal's own among them.", "The values without an axis are for grains of all orientations side by side. In so low a symmetry the axes are the conductivity's principal ones, which are found anew at each doping and temperature.", "While one sign of carrier conducts, the coefficient depends on how the relaxation time changes with energy, and not on its length. The second set of values has scattering in proportion to the density of states, which in doped crystals missed measurements by more, nearly always falling short, and sometimes had the wrong sign.", "The highest power factor is sought among the dopings of 10¹⁷ to 10²¹ per cm³ that give the coefficient the carriers' own sign, and leave the Fermi level within 0.5 eV of the gap.", "Doping only moves the Fermi level in the static crystal's bands, which is crude at 10²¹ per cm³. Phonon drag and polarons are left out, and whether the crystal can be so doped or so heated isn't calculated.", "The remaining notes are on the crystal's structure and ground state.", "r²SCAN puts Cu's and Ag's filled d levels too high, so such a compound's gap is typically 0.6 to 1.1 eV too narrow, and can close."], "caution": "Some of these results are doubtful; see the notes after them.", "structure": {"cell": {"a": 8.685, "b": 5.255, "c": 5.884, "beta": 86.36}, "sites": [["Cu", "4e", 0.0231, 0.2452, 0.4938], ["Ga", "4e", 0.3911, 0.0846, 0.6725], ["O", "4e", 0.468, 0.1907, 0.3785], ["S", "4e", 0.1461, 0.5139, 0.2384]], "relaxed_in": "r²SCAN", "starting_structure": "a calculated one from the Open Quantum Materials Database"}, "values": {"net_doping_per_cm3": [1e+18, 1e+19, 1e+20, 1e+21], "seebeck_coefficient_microvolt_per_K": {"300 K": [-275, -111, -33, null], "600 K": [-288, -186, -65, null], "900 K": [-181, -194, -96, null]}, "seebeck_coefficient_with_scattering_by_density_of_states_microvolt_per_K": {"300 K": [-223, -68, -10, null], "600 K": [-271, -129, -24, null], "900 K": [-198, -155, -41, null]}, "seebeck_coefficient_by_axis_microvolt_per_K": {"best conducting": {"300 K": [-279, -114, -35, null], "600 K": [-335, -192, -68, null], "900 K": [-263, -224, -99, null]}, "second": {"300 K": [-272, -108, -31, null], "600 K": [-281, -182, -62, null], "900 K": [-170, -187, -92, null]}, "third": {"300 K": [-275, -110, -33, null], "600 K": [-243, -184, -65, null], "900 K": [-105, -166, -95, null]}}, "conductivity_over_relaxation_time_1e18_per_ohm_m_s": {"300 K": [0.14, 1.3, 9.5, null], "600 K": [0.21, 1.2, 9.2, null], "900 K": [0.92, 1.5, 8.9, null]}, "conductivity_over_relaxation_time_by_axis_1e18_per_ohm_m_s": {"best conducting": {"300 K": [0.15, 1.4, 11, null], "600 K": [0.22, 1.4, 11, null], "900 K": [0.96, 1.7, 11, null]}, "second": {"300 K": [0.15, 1.3, 8.9, null], "600 K": [0.21, 1.2, 8.6, null], "900 K": [0.91, 1.5, 8.3, null]}, "third": {"300 K": [0.13, 1.2, 8.2, null], "600 K": [0.19, 1.1, 8.0, null], "900 K": [0.89, 1.4, 7.8, null]}}, "undoped_seebeck_coefficient_microvolt_per_K": {"300 K": -558, "600 K": -262, "900 K": -175}, "undoped_seebeck_coefficient_with_scattering_by_density_of_states_microvolt_per_K": {"300 K": -669, "600 K": -311, "900 K": -202}, "undoped_seebeck_coefficient_by_axis_microvolt_per_K": {"best conducting": {"300 K": -539, "600 K": -250, "900 K": -265}, "second": {"300 K": null, "600 K": -371, "900 K": -163}, "third": {"300 K": null, "600 K": -161, "900 K": -94}}, "undoped_conductivity_over_relaxation_time_1e18_per_ohm_m_s": {"300 K": 0.00082, "600 K": 0.14, "900 K": 0.88}, "undoped_conductivity_over_relaxation_time_by_axis_1e18_per_ohm_m_s": {"best conducting": {"300 K": 0.00087, "600 K": 0.14, "900 K": 0.9}, "second": {"300 K": 0.00081, "600 K": 0.14, "900 K": 0.87}, "third": {"300 K": 0.00079, "600 K": 0.14, "900 K": 0.86}}, "undoped_carriers_of_each_sign_per_cm3": {"300 K": 5200000000000000.0, "600 K": 9.8e+17, "900 K": 7e+18}, "fermi_level_above_the_conduction_band_bottom_eV": {"300 K": [-0.01, 0.08, 0.33, null], "600 K": [-0.07, 0.05, 0.32, null], "900 K": [-0.03, 0.03, 0.3, null]}, "conductivity_mass_in_electron_masses": {"300 K": [0.2, 0.21, 0.3, null], "600 K": [0.22, 0.23, 0.3, null], "900 K": [0.25, 0.26, 0.32, null]}, "seebeck_mass_in_electron_masses": {"300 K": [0.18, 0.19, 0.24, null], "600 K": [0.19, 0.2, 0.24, null], "900 K": [0.21, 0.21, 0.25, null]}, "highest_power_factor_over_relaxation_time_1e10_W_per_m_K2_s": {"300 K": 1.6, "600 K": 4.6, "900 K": 8.4}, "doping_at_that_power_factor_per_cm3": {"300 K": 7e+18, "600 K": 2e+19, "900 K": 6e+19}, "seebeck_coefficient_at_that_power_factor_microvolt_per_K": {"300 K": -129, "600 K": -130, "900 K": -120}, "gap_of_these_bands_eV": 0.43}, "ground_state": {"method": "r²SCAN", "program": "dft", "energy_above_hull_meV_per_atom": 90, "magnetic_order": "none"}, "notes_on_the_results": {"notes": ["The undoped crystal's own electrons and holes change the coefficient by 10 μV/K or more up to 10¹⁸ per cm³ at 600 K and up to 10¹⁹ at 900 K, and the second set's often at heavier doping and lower temperature too. Those values hang on the gap, and on giving electrons and holes the same relaxation time. r²SCAN usually makes a gap too narrow. HSE06 gives these bands a gap of 1.33 eV.", "The bands have a gap of 0.43 eV, against a gap of 0.44 eV without spin–orbit coupling.", "Within 0.3 eV of their bottom, the conduction bands have minima at Γ (one valley).", "The sums count the calculated bands' states within 1.2 eV of the band edges, with BoltzTraP2's limit on the Fermi function's argument (fd._FD_XMAX) set to 60. For the second set, our script finds the mean squared velocity at each energy in bins of 0.005 meV, on up to eight randomly shifted k-meshes.", "BoltzTraP2 interpolated the bands from 721 k-points that symmetry leaves distinct, and misses further points near the edges by about 1 meV. The crystal's lattice planes lie up to 8.7 Å apart, so each k-point near a band edge was put on a line of 12 across the zone, at right angles to those planes. As a check, the sums were repeated with lines of half as many, and with a Fourier series that is smoother from one line to the next, each time with other random shifts. That changes the given tables of Seebeck coefficients and conductivities by 1% or less, with a coefficient's size taken as at least 86 μV/K and at most 500. Any that it changes by over 5%, or doesn't give, is null, as is an axis's coefficient wherever its conductivity is. So is any mass or power factor that rests on one, or itself changes by over 10%, or whose best doping isn't settled.", "A Seebeck coefficient is also null where the Fermi level would lie over 0.5 eV beyond the gap, which wasn't calculated."]}, "run_times": {"this_property": ["r²SCAN+SOC single point with band energies, 6 runs (16 atoms, 72 k-points): from 36 s (bands at 48 k-points) to 2.7 min (bands at 208 k-points) on 16 vCPUs, summing to 7.7 min.", "BoltzTraP2, band interpolation and Boltzmann transport, 3 runs (16 atoms, 9 bands): from 29 s to 52 s (both of those: 721 irreducible k-points) on 4 vCPUs (AMD EPYC), summing to 2.0 min.", "BoltzTraP2, band interpolation and search for valleys (16 atoms, 9 bands, 310 irreducible k-points): 14 s on 4 vCPUs (AMD EPYC).", "Together these used 2.2 vCPU-hours."]}}